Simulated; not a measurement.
{"material": "amorphous Ge₄₄Sb₁₉Se₃₇", "family": "infrared chalcogenide glasses", "design": {"base": "Ge", "second": "Sb", "second_percent": 19, "third": "Se", "third_percent": 37, "fourth": null, "fourth_percent": 0}, "nominal_atomic_percent": {"Ge": 44.0, "Sb": 19.0, "Se": 37.0}, "method": "One cell of this glass, which learned potentials quenched from the melt and DFT then relaxed. One cell's values scatter about the glass's. The melts were cooled under a load, which was chosen to bring six trial glasses near their measured densities. So fast a quench leaves more disorder than a real glass has, and the composition may really crystallise or unmix. VASP then calculated the cells in r²SCAN+rVV10 at one k-point, without spin. A cell counts as relaxed if no force is over 0.15 eV/Å. A learned potential proposes how the ions follow a strain or a field, and directions in which it slides are pinned. That can leave one cell's modulus a fifth too high. The moduli are Voigt's averages, an upper bound. Neighbours are counted within 0.4 Å of the sum of their covalent radii but not across four-membered rings, and their means are over the atoms. The mean bond length averages each kind of bond's median. The formation energy is from the elements' crystals and molecules, whose runs had their own cutoff and k-meshes, with no correction. The electrons' responses are plain r²SCAN's. The spectrum is of independent electrons on a finer mesh, with the empty bands raised by HSE06's shift. Tauc's line is fitted where α is 100,000 to 400,000 per cm. The index is at 1550 nm, from that spectrum alone. The index leaves out the defects' absorption, below the Tauc gap or under 0.25 eV in r²SCAN. A nearly gapless cell's index can be a fifth from the others'.", "check_against_measurements": {"summary": "Against measurements on chalcogenide films and glasses, this method's mean error, and its root-mean-square error in a change, were: density 3% low and 4% (32 cases, and 1 with no value); Young's modulus 14% low and 20% (32 cases); index 7% high and 11% (18 cases); dielectric constant κ 4% high and 24% (8 cases, and 2 with no value); Tauc gap 22% low and 29% (27 cases). Over amorphous materials of all sorts, they were 1% high and 2% for 50 bond lengths, and 1% high and 13% for 53 coordination numbers. Between like materials the Tauc gap did no better than predicting no change. There were too few cases to judge dielectric constant κ. No formation energy or thermal conductivity was compared.", "properties": {"density": {"bar": "met", "least_change_taken_as_resolved": "10%"}, "Young's modulus": {"bar": "missed, with an error in a change of 20%, against a bar of 13% and 44% for predicting no change", "least_change_taken_as_resolved": "22%"}, "refractive index": {"bar": "missed, with an error in a change of 11%, against a bar of 3.5% and 22% for predicting no change", "least_change_taken_as_resolved": "13%"}, "mean bond length": {"bar": "missed, with an error in a change of 2.7% among films, against a bar of 2% and 22% for predicting no change", "least_change_taken_as_resolved": "4%"}, "mean coordination number": {"bar": "missed, with an error in a change of 13% (15% among films), against a bar of 10% and 69% for predicting no change", "least_change_taken_as_resolved": "17%"}}, "failed": {"Tauc gap, between like materials": "an error in a change of 29%, against a bar of 9% and 24% for predicting no change"}}, "atoms_in_the_cell": {"Ge": 43, "Sb": 18, "Se": 36}, "density_g_per_cm3": 5.231, "youngs_modulus_gpa": 40.512, "mean_coordination": 3.134, "mean_bond_length_angstrom": 2.56, "formation_energy_ev_per_atom": -0.054, "refractive_index": 4.205, "tauc_gap_ev": 0.595, "bulk_modulus_gpa": 25.943, "shear_modulus_gpa": 16.339, "hse06_gap_between_levels_at_gamma_ev": 0.622, "failures": ["It gave no response to a field. The electrons didn't reach self-consistency."], "structure_from_the_learned_potential": {"cubic_cell_side_angstrom": 13.783, "positions_angstrom": {"Ge": [[1.672, 8.536, 10.12], [6.115, 8.893, 9.47], [8.093, 7.376, 8.902], [7.585, 9.845, 12.883], [13.646, 9.684, 11.604], [8.776, 9.254, 5.706], [8.914, 3.441, 10.289], [13.625, 0.307, 3.928], [5.959, 4.434, 12.453], [12.217, 3.74, 2.791], [2.509, 1.898, 7.035], [1.558, 5.137, 1.322], [9.664, 7.629, 10.895], [1.449, 9.31, 1.422], [6.452, 13.637, 12.483], [0.61, 4.015, 8.785], [0.943, 10.527, 3.543], [3.869, 1.736, 0.454], [10.13, 12.952, 5.614], [12.751, 9.585, 4.792], [12.817, 7.148, 4.497], [5.506, 6.412, 0.024], [5.948, 2.982, 6.454], [13.185, 6.431, 0.611], [11.155, 0.837, 4.115], [10.534, 10.67, 4.703], [3.731, 7.656, 12.67], [12.484, 4.125, 10.388], [3.168, 10.931, 4.819], [11.852, 5.089, 12.682], [5.829, 7.444, 4.069], [5.845, 2.379, 8.917], [13.192, 0.106, 7.683], [7.445, 3.153, 0.141], [5.216, 10.389, 7.664], [1.479, 6.424, 4.776], [11.6, 8.137, 7.821], [1.512, 12.959, 0.512], [3.665, 5.247, 7.855], [9.387, 2.447, 12.528], [7.676, 12.947, 6.063], [6.739, 10.676, 5.683], [12.131, 0.204, 12.504]], "Sb": [[13.697, 2.512, 6.633], [5.38, 7.025, 6.681], [6.682, 4.813, 9.942], [3.866, 13.482, 6.079], [10.026, 12.161, 0.928], [8.438, 6.925, 4.377], [6.119, 0.905, 4.748], [2.894, 2.837, 9.577], [3.606, 10.095, 13.757], [5.389, 10.041, 3.438], [12.775, 9.107, 0.375], [0.892, 12.493, 9.455], [7.651, 12.939, 8.744], [7.595, 5.199, 6.607], [2.205, 1.488, 3.113], [4.74, 12.816, 8.75], [1.417, 0.928, 11.206], [5.193, 5.329, 2.441]], "Se": [[13.408, 12.258, 2.336], [0.805, 4.289, 3.655], [11.353, 2.996, 13.768], [1.597, 6.807, 12.038], [9.635, 0.13, 12.057], [10.923, 13.102, 7.844], [4.324, 7.472, 10.261], [11.972, 7.55, 10.111], [8.266, 1.714, 8.529], [6.057, 10.561, 11.248], [0.274, 12.668, 5.788], [2.39, 7.274, 2.381], [0.976, 1.644, 0.79], [7.346, 11.817, 0.47], [9.573, 10.194, 2.606], [7.683, 4.343, 2.2], [6.463, 1.137, 0.86], [9.681, 0.596, 2.224], [9.581, 5.846, 12.516], [2.283, 10.647, 11.603], [3.657, 3.681, 5.8], [11.544, 6.184, 2.586], [1.346, 6.067, 7.78], [11.468, 6.283, 6.345], [3.731, 3.704, 12.649], [10.724, 3.102, 4.689], [13.322, 9.578, 7.147], [7.189, 8.048, 0.593], [12.577, 1.647, 10.458], [3.862, 13.668, 12.541], [3.083, 9.614, 6.907], [12.517, 11.826, 10.843], [3.234, 12.964, 2.356], [10.616, 4.354, 8.915], [9.498, 9.38, 8.026], [9.805, 9.771, 12.069]]}}, "structure_relaxed_by_dft": {"cubic_cell_side_angstrom": 13.733, "positions_angstrom": {"Ge": [[1.776, 8.397, 9.928], [6.117, 8.82, 9.485], [8.036, 7.259, 8.868], [7.537, 9.827, 12.84], [13.64, 9.581, 11.474], [8.72, 9.256, 5.712], [8.831, 3.338, 10.261], [13.662, 0.403, 3.961], [5.964, 4.403, 12.432], [12.238, 3.822, 2.741], [2.512, 1.976, 7.206], [1.467, 5.115, 1.316], [9.545, 7.539, 10.875], [1.422, 9.31, 1.419], [6.519, 13.585, 12.386], [0.581, 4.105, 8.766], [0.99, 10.481, 3.59], [3.956, 1.62, 0.529], [10.042, 12.956, 5.591], [12.675, 9.577, 4.753], [12.762, 7.136, 4.528], [5.518, 6.38, 0.053], [5.916, 3.007, 6.252], [13.133, 6.491, 0.581], [11.164, 0.842, 4.119], [10.478, 10.675, 4.697], [3.68, 7.559, 12.653], [12.388, 4.222, 10.392], [3.215, 10.866, 4.862], [11.761, 5.083, 12.707], [5.853, 7.338, 4.02], [5.774, 2.369, 8.709], [13.053, 0.147, 7.703], [7.501, 3.127, 0.127], [5.202, 10.362, 7.718], [1.493, 6.502, 4.778], [11.488, 8.106, 7.788], [1.382, 12.85, 0.508], [3.596, 5.198, 7.633], [9.438, 2.381, 12.482], [7.567, 12.894, 5.994], [6.638, 10.596, 5.629], [12.196, 0.1, 12.43]], "Sb": [[13.632, 2.559, 6.683], [5.351, 6.995, 6.64], [6.61, 4.761, 9.878], [3.723, 13.486, 6.001], [10.101, 12.043, 0.911], [8.472, 6.938, 4.377], [6.06, 0.853, 4.649], [2.948, 3.198, 9.674], [3.575, 10.052, 13.681], [5.335, 9.909, 3.401], [12.766, 9.151, 0.304], [0.888, 12.523, 9.417], [7.563, 12.842, 8.698], [7.596, 5.15, 6.54], [2.442, 1.426, 3.024], [4.686, 12.906, 8.722], [1.421, 1.051, 11.119], [5.285, 5.189, 2.444]], "Se": [[13.365, 12.23, 2.403], [0.836, 4.296, 3.755], [11.333, 3.016, 0.116], [1.547, 6.731, 11.928], [9.659, 0.047, 12.026], [10.805, 12.997, 7.868], [4.311, 7.366, 10.249], [11.856, 7.487, 10.067], [8.191, 1.66, 8.448], [5.956, 10.511, 11.236], [0.248, 12.643, 5.83], [2.449, 7.227, 2.234], [0.994, 1.586, 0.824], [7.363, 11.805, 0.455], [9.499, 10.126, 2.6], [7.787, 4.3, 2.205], [6.475, 1.118, 0.857], [9.744, 0.548, 2.175], [9.479, 5.838, 12.573], [2.284, 10.551, 11.486], [3.578, 3.664, 5.648], [11.496, 6.238, 2.575], [1.281, 6.1, 7.551], [11.354, 6.235, 6.31], [3.75, 3.733, 12.975], [10.632, 3.134, 4.508], [13.224, 9.544, 7.14], [7.117, 8.074, 0.65], [12.578, 1.719, 10.459], [3.923, 13.613, 12.469], [3.048, 9.58, 7.034], [12.458, 11.77, 10.766], [3.216, 12.763, 2.334], [10.526, 4.265, 8.886], [9.429, 9.409, 8.041], [9.743, 9.712, 11.988]]}}, "run_times": ["melt and quench on a learned NEP in LAMMPS, and an anneal on PET-MAD-S 1.6, 6 runs (97 to 103 atoms): 822 to 1,546 s each on 4 vCPUs (AMD EPYC, Intel Xeon).", "r²SCAN+rVV10 relaxation in VASP, 6 runs (97 to 103 atoms): 530 to 1,042 s each on 16 vCPUs (AMD EPYC, Intel Xeon).", "r²SCAN response to a field in VASP, with no result, 3 runs: 70 to 5,368 s each on 16 vCPUs (AMD EPYC, Intel Xeon).", "r²SCAN+rVV10 elastic constants in VASP, 5 runs (97 to 103 atoms): 840 to 1,307 s each on 16 vCPUs (AMD EPYC, Intel Xeon).", "HSE06 levels in VASP, 4 runs (97 to 103 atoms): 206 to 257 s each on 16 vCPUs (AMD EPYC).", "r²SCAN optical spectrum in VASP, 4 runs (97 to 103 atoms): 292 to 614 s each on 16 vCPUs (AMD EPYC, Intel Xeon).", "r²SCAN response to a field in VASP (103 atoms): 1,457 s on 16 vCPUs (Intel Xeon).", "r²SCAN+rVV10 force constants in VASP (103 atoms): 703 s on 16 vCPUs (AMD EPYC).", "r²SCAN+rVV10 elastic constants in VASP, with no result: 267 s on 16 vCPUs (AMD EPYC)."]}